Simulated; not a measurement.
{"series": "The residual resistivity of ZrSi2 (C49) with Si on sites of Zr", "what_changes": "their number", "about": "These values are gathered from the members' own records, and the series may have further members that aren't given here. A pair of members is compared in the methods that have both. The methods disagree on it if two put it in opposite orders, each by more than any stated margin, and it's otherwise too close to tell if one is within that margin. Signs are counted likewise. A percentage is null where the mean size is within the margin. Agreement between methods doesn't show that they're right.", "quantities": [{"quantity": "the residual resistivity, in µΩ·cm", "methods_and_checks": ["The Kubo–Greenwood formula on plane-wave DFT in VASP, with our own extrapolation from an added scattering rate η to none, in three random supercells of about 200 sites, with their atoms at rest after relaxations by a learned potential and then PBEsol. The cells' scatter leaves a value unsure by several per cent or more, in all the methods alike, so close members' order is unsure. We didn't calculate whether a crystal would hold so much disorder. In hosts with ample carriers, about 530 defects with no spin gave a median of 0.99 times that limit, with four fifths between 0.78 and 1.22 times, and all between 0.3 and 2.5. Another 70 weak scatterers, whose limit is under 5 µΩ·cm, gave 0.8 to 2.3 times, and 34 that were run with spin 0.2 to 1.9. In semimetals and other hosts with few carriers, 46 gave 0.1 to 3.3 times. That leaves out the cases that we call unresolved and ten whose guests lay in another place, and no larger amount was compared. The functionals share these errors, so their spread is no bound on them. This method narrowly passed its lab check on crystals. r²SCAN (or PBEsol, for three with moments) was off by a factor of 1.32 on average, where our limit for passing is 1.35, against the measured residual resistivities of 21 crystals with 2 to 26% of vacancies or solutes. It gave 0.6 to 1.3 times the measured value, but 3.5 times for one nitride whose perfect crystal is unstable. It put in the right order all ten pairs that differ only in amount, and whose measured values differ by over 20%. None had interstitials or exchanged atoms, and none was of NiAl, TiN, Ru, Mo, Rh or Ir."], "members": [{"note": "In the relaxation up to 3 of a cell's atoms on sites moved by over 0.6 Å, so many of its defects may have changed their form, and the name says only how they began."}, {"note": "In the relaxation up to 16 of a cell's atoms on sites moved by over 0.6 Å, so many of its defects may have changed their form, and the name says only how they began. A relaxation stopped early, with forces of up to 0.24 eV/Å and pressures of up to 0.1 GPa.", "r²SCAN": 142.0, "PBEsol": 137.0, "LDA": 138.0}, {"note": "In the relaxation up to 20% of a cell's atoms on sites moved by over 0.6 Å, so the lattice has partly rebuilt itself, and the name says only how it began. A relaxation stopped early, with forces of up to 0.24 eV/Å and pressures of up to 0.3 GPa.", "r²SCAN": 156.0, "PBEsol": 149.0, "LDA": 150.0}]}]}